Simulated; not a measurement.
{"formula": "C18H14AuCl2PSe", "space_group": "P-1", "property": "relaxed structure and formation energy", "method": {"name": "r²SCAN+rVV10", "program": "dft", "known_error": "On molecular and organic crystals with hydrogen in our tests, none with a Hubbard U, it put 14 formation energies 0.1 eV per atom below their measured enthalpies, and made volumes 5% too small, on average. Its competing phases and elements may have used any of our builds. Put on one zero, their energies agreed within 0.13 meV per atom in nine of ten, but about one magnetic run in fifty ended in another state."}, "notes": ["The values with spin–orbit coupling rest on a further run, with no atom moved. All the others leave it out.", "The hull is built from a list of measured and predicted phases of these elements, in the same method. Most of those were relaxed by a learned potential and then loosely by DFT, which in a few left the potential's cell as it was.", "In our tests the cohesive energies of 22 transition metals missed by 0.4 eV per atom on average, and a compound carries its elements' errors in proportion.", "The formation energy leaves out zero-point energy, which matters with so much hydrogen.", "The cohesive energy is relative to free atoms, and not to free molecules.", "An organic compound can lie far above the hull and still keep, since its bonds change only over high barriers.", "The groups are judged by their atoms' distances, and leave out bonds to metals.", "A label such as C1 counts that element's sites, in the structure's order.", "Our list of phases has no other structure of this formula, so none was compared.", "In a crystal of molecules, the gap in r²SCAN+rVV10 was typically 35 to 45% narrower than by G₀W₀ in our tests."], "values": {"formation_energy_eV_per_atom": -0.027, "energy_above_hull_meV_per_atom": 175, "cohesive_energy_eV_per_atom": 5.0, "band_gap_eV": 2.5, "gap_is_direct": true, "least_direct_gap_eV": 2.5, "density_g_per_cm3": 2.32, "volume_Å3_per_atom": 11.77, "magnetic_order": "none", "formation_energy_with_spin_orbit_eV_per_atom": -0.028, "band_gap_with_spin_orbit_eV": 2.51, "least_direct_gap_with_spin_orbit_eV": 2.51, "covalent_groups_of_non_metals_per_formula_unit": {"C18H14PSe": 1}, "dimensions_of_bonding": 0, "is_polar": false, "nearest_neighbours_Å": {"C–H": 1.08, "C–C": 1.39, "C–P": 1.78, "Au–C": 2.04, "P–Se": 2.19, "Au–Cl": 2.35}, "neighbours": {"Au": "1 C at 2.04 Å, 2 Cl at 2.35 and 2.39 Å and 1 Se at 2.43 Å [AuCCl₂Se square, angles 85 to 94°]", "C1, C4, C6, C8, C9, C10, C11, C12, C13, C14, C15, C16, C17 and C18": "1 H at 1.08 to 1.09 Å and 2 C at 1.39 to 1.40 Å (C–C–C 119 to 121°)", "C2, C3 and C7": "2 C at 1.39 to 1.41 Å (120 to 122° apart) and 1 P at 1.78 to 1.80 Å", "C5": "2 C at 1.39 and 1.41 Å (118° apart) and 1 Au at 2.04 Å", "P": "3 C (1 at 1.78, 1 at 1.79 and 1 at 1.80 Å) and 1 Se at 2.19 Å", "H1, H2, H3, H4, H5, H6, H7, H8, H9, H10, H11, H12, H13 and H14": "1 C at 1.08 to 1.09 Å", "Se": "1 P at 2.19 Å and 1 Au at 2.43 Å (P–Se–Au 91°)", "Cl1 and Cl2": "1 Au at 2.35 to 2.39 Å"}, "lowest_mixture_of_other_formulas": [{"formula": "C4H12PCl", "space_group": "P6_3mc", "share_of_atoms": 0.486, "formation_energy_eV_per_atom": -0.318, "structure_is_by_analogy": true}, {"formula": "C", "share_of_atoms": 0.372}, {"formula": "AuSe", "space_group": "C2/m", "share_of_atoms": 0.054, "formation_energy_eV_per_atom": -0.088, "structure_is_from": "the Materials Project"}, {"formula": "HCl", "space_group": "Cmc2_1", "share_of_atoms": 0.054, "formation_energy_eV_per_atom": -0.632, "structure_is_from": "the Materials Project"}, {"formula": "CH4", "space_group": "I-43m", "share_of_atoms": 0.034, "formation_energy_eV_per_atom": -0.258, "structure_is_from": "the Materials Project"}], "energy_above_that_mixture_meV_per_atom": 175}, "structure": {"cell": {"a": 7.923, "b": 9.183, "c": 12.477, "alpha": 80.19, "beta": 76.78, "gamma": 88.57}, "sites": [["Au", "2i", 0.1471, 0.1417, 0.3145], ["C", "2i", 0.1134, 0.337, 0.8878], ["C", "2i", 0.1228, 0.2737, 0.7925], ["C", "2i", 0.1141, 0.8111, 0.3371], ["C", "2i", 0.1262, 0.6627, 0.3836], ["C", "2i", 0.1655, 0.9258, 0.3853], ["C", "2i", 0.1892, 0.6268, 0.4795], ["C", "2i", 0.2089, 0.8655, 0.0906], ["C", "2i", 0.2295, 0.887, 0.481], ["C", "2i", 0.2386, 0.4399, 0.8885], ["C", "2i", 0.238, 0.9907, 0.0078], ["C", "2i", 0.2404, 0.7388, 0.5277], ["C", "2i", 0.2589, 0.3121, 0.6984], ["C", "2i", 0.3107, 0.7401, 0.0783], ["C", "2i", 0.3658, 0.9896, 0.9109], ["C", "2i", 0.3724, 0.4798, 0.7947], ["C", "2i", 0.3825, 0.4155, 0.7], ["C", "2i", 0.4369, 0.7397, 0.9808], ["C", "2i", 0.4626, 0.8634, 0.897], ["P", "2i", 0.0353, 0.8592, 0.2129], ["H", "2i", 0.0088, 0.3078, 0.9611], ["H", "2i", 0.0871, 0.5757, 0.3449], ["H", "2i", 0.1618, 0.0887, 0.02], ["H", "2i", 0.198, 0.5117, 0.5157], ["H", "2i", 0.2295, 0.4888, 0.9627], ["H", "2i", 0.2673, 0.2619, 0.6245], ["H", "2i", 0.2712, 0.9715, 0.5202], ["H", "2i", 0.2895, 0.7119, 0.603], ["H", "2i", 0.2903, 0.6432, 0.1434], ["H", "2i", 0.39, 0.0874, 0.8469], ["H", "2i", 0.4699, 0.5611, 0.7938], ["H", "2i", 0.4405, 0.1388, 0.1796], ["H", "2i", 0.4876, 0.4467, 0.6274], ["H", "2i", 0.5174, 0.6437, 0.9699], ["Se", "2i", 0.0749, 0.9209, 0.7763], ["Cl", "2i", 0.1317, 0.3844, 0.2124], ["Cl", "2i", 0.3492, 0.2267, 0.4018]], "relaxed_in": "r²SCAN+rVV10", "before_relaxation": {"source": "a measured one from the Crystallography Open Database", "space_group": "P-1", "cell": {"a": 8.151, "b": 9.237, "c": 12.437, "alpha": 80.14, "beta": 76.93, "gamma": 89.99}, "sites": [["Au", "2i", 0.1517, 0.1457, 0.3131], ["C", "2i", 0.1099, 0.3354, 0.8857], ["C", "2i", 0.1163, 0.2709, 0.7913], ["C", "2i", 0.1189, 0.815, 0.3373], ["C", "2i", 0.1305, 0.6681, 0.384], ["C", "2i", 0.1689, 0.9309, 0.3844], ["C", "2i", 0.192, 0.6341, 0.4805], ["C", "2i", 0.2107, 0.8665, 0.0897], ["C", "2i", 0.2313, 0.894, 0.4806], ["C", "2i", 0.2383, 0.4349, 0.8855], ["C", "2i", 0.2405, 0.991, 0.006], ["C", "2i", 0.242, 0.7468, 0.5282], ["C", "2i", 0.2509, 0.3053, 0.6973], ["C", "2i", 0.3082, 0.7431, 0.0785], ["C", "2i", 0.3643, 0.9894, 0.9084], ["C", "2i", 0.3707, 0.4708, 0.7923], ["C", "2i", 0.3769, 0.4057, 0.6988], ["C", "2i", 0.4303, 0.7434, 0.9809], ["C", "2i", 0.4564, 0.8653, 0.8955], ["P", "2i", 0.0426, 0.861, 0.2127], ["H", "2i", 0.0207, 0.3121, 0.9481], ["H", "2i", 0.0973, 0.5935, 0.3509], ["H", "2i", 0.1785, 0.0743, 0.0151], ["H", "2i", 0.1995, 0.5365, 0.5128], ["H", "2i", 0.2352, 0.4776, 0.9484], ["H", "2i", 0.2558, 0.2615, 0.6347], ["H", "2i", 0.2663, 0.968, 0.5135], ["H", "2i", 0.2832, 0.7241, 0.5927], ["H", "2i", 0.2912, 0.6617, 0.1359], ["H", "2i", 0.385, 0.0718, 0.852], ["H", "2i", 0.4554, 0.5382, 0.7924], ["H", "2i", 0.4638, 0.1365, 0.1707], ["H", "2i", 0.4662, 0.4297, 0.6366], ["H", "2i", 0.4953, 0.6615, 0.9724], ["Se", "2i", 0.0604, 0.922, 0.7782], ["Cl", "2i", 0.1322, 0.3851, 0.2144], ["Cl", "2i", 0.3468, 0.2322, 0.3997]]}}, "measured": ["Measured at 89 K: a = 8.151 Å, b = 9.237 Å, c = 12.437 Å, α = 80.14°, β = 76.93° and γ = 89.99° (Kilpin et al., Dalton transactions, 2010; COD 7024418). The relaxed volume is 3.0% smaller. In the measured cell, the relaxed fractional coordinates put every atom but H within 0.12 Å of its measured place, and every H within 0.25 Å. A measured place of H is often rough, above all where it was found with X-rays, which hardly see H and put it too near the atom that it is bonded to."], "notes_on_the_results": {"notes": ["DFT reaches this structure both by itself and after a learned potential has taken the relaxation's first steps. No distortion of lower symmetry was looked for, except any that an order of spins or orbitals brings, so the crystal may be unstable against one.", "Through its 1 C, 1 Se and 2 Cl, Au shares a corner with 1 P. Through its 3 C and 1 Se, P shares a corner with 1 Au.", "The strongest bonds, judged by their lengths, form separate AuC₁₈PH₁₄SeCl₂ groups, and the shortest contact between those is H–H at 2.42 Å. Between atoms other than H it is C–Se at 3.28 Å.", "The formation energy is relative to fcc Au, graphite, black P (measured enthalpies usually start from red P or else from white P, which lies higher), H₂ molecules, trigonal Se and Cl₂ molecules.", "No moments survive from a start with parallel spins.", "The band gap is direct, at the zone-boundary point k = (0.5, 0, 0.5). The valence bands are as high at Γ, to within 0.01 eV. Here k is in the reciprocal axes of the conventional cell."]}, "run_times": {"relaxation_and_ground_state": ["The learned potential PET-MAD, first guess at the structure, which DFT may not use (74 atoms): 64 s on 4 vCPUs (AMD EPYC).", "r²SCAN+rVV10 single point, 3 runs (74 atoms, 12 k-points): from 7 s to 23 s (spin-polarised) on 16 vCPUs (AMD EPYC), summing to 43 s.", "r²SCAN+rVV10 relaxation, 4 runs (74 atoms): from 10 s (12 k-points, 2 steps) to 58 s (48 k-points, 2 steps) on 16 vCPUs, summing to 2.9 min.", "r²SCAN+rVV10 single point with band energies, 2 runs (74 atoms, 12 k-points): 14 s (bands at 32 k-points) and 2.3 min (bands at 83 k-points) on 16 vCPUs (AMD EPYC).", "r²SCAN+rVV10+SOC single point with band energies (74 atoms, 12 k-points, bands at 12 k-points): 28 s on 16 vCPUs (AMD EPYC).", "Together these used 1.8 vCPU-hours."]}}